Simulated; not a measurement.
{"series": "Ions by the loss of Br from FeBr2(CO)ₙ, in the gas", "what_changes": "the number of CO ligands, n", "about": "These values are gathered from the members' own records, and the series may have further members that aren't given here. A pair of members is compared in the methods that have both. The methods disagree on it if two put it in opposite orders, each by more than any stated margin, and it's otherwise too close to tell if one is within that margin. Signs are counted likewise. A percentage is null where the mean size is within the margin. Agreement between methods doesn't show that they're right.", "quantities": [{"quantity": "the threshold at 0 K of dissociative attachment, with the electron on what is lost, in eV", "methods_and_checks": ["A threshold is the least energy that an electron has to bring for the parts at rest, with no barrier or resonance calculated, and a negative one means that the step gives out energy. Single points in PySCF, in a triple-zeta basis with diffuse functions (quadruple zeta for CCSD(T)), on ωB97X-D3(BJ) structures, with a shared spin–orbit shift and, unless the value is vertical, zero-point energy. A member may never have been made. Each ion has the lowest form that any start reached. Other isomers weren't searched for, and may lie lower. Thresholds of attachment aren't checked against measurements."], "members": [{"member": "e⁻ + FeBr2 → FeBr + Br⁻", "note": "The methods disagree on the spin of FeBr: the quartet is lower in ωB97M-V, by up to 0.17 eV. The relaxed FeBr is taken as the sextet in every method.", "ωB97M-V": 0.89, "PBE0-D3(BJ)": 0.79, "r²SCAN-D4": 0.82, "B2GP-PLYP-D3(BJ)": 0.79, "CCSD(T)": 0.81}, {"member": "e⁻ + FeBr2(CO) → FeBr(CO) + Br⁻", "ωB97M-V": -0.21, "PBE0-D3(BJ)": -0.34, "r²SCAN-D4": -0.53, "B2GP-PLYP-D3(BJ)": -0.56, "CCSD(T)": -0.26}, {"member": "e⁻ + FeBr2(CO)2 → FeBr(CO)2 + Br⁻", "note": "The methods disagree on the spin of FeBr(CO)2: the doublet is lower in r²SCAN-D4 and B2GP-PLYP-D3(BJ), by up to 0.14 eV. The relaxed FeBr(CO)2 is taken as the quartet in every method. In the reference determinant of B2GP-PLYP-D3(BJ), FeBr(CO)2 is a mixture of spins (⟨S²⟩ is 4.08, against 3.75 for a pure quartet), which makes B2GP-PLYP-D3(BJ) less sure.", "ωB97M-V": -0.46, "PBE0-D3(BJ)": -0.55, "r²SCAN-D4": -0.76, "B2GP-PLYP-D3(BJ)": -0.49, "CCSD(T)": -0.38}, {"member": "e⁻ + FeBr2(CO)4 → FeBr(CO)4 + Br⁻", "ωB97M-V": -1.02, "PBE0-D3(BJ)": -1.27, "r²SCAN-D4": -1.39, "B2GP-PLYP-D3(BJ)": -1.91}], "agreement": {"margin": 0.05, "all methods": {"on_each_member's_sign": {"agree": 4, "disagree": 0}, "on_each_pair's_order": {"agree": 5, "disagree": 1}}, "PBE0-D3(BJ) against ωB97M-V": {"on_each_member's_sign": {"agree": 4, "disagree": 0}, "on_each_pair's_order": {"agree": 6, "disagree": 0}, "mean_difference": -0.143, "mean_absolute_difference_as_percent_of_the_mean_size": 22.1, "mean_absolute_difference_in_changes_between_members_as_percent_of_their_mean_size": 8.5}, "r²SCAN-D4 against ωB97M-V": {"on_each_member's_sign": {"agree": 4, "disagree": 0}, "on_each_pair's_order": {"agree": 6, "disagree": 0}, "mean_difference": -0.265, "mean_absolute_difference_as_percent_of_the_mean_size": 41.1, "mean_absolute_difference_in_changes_between_members_as_percent_of_their_mean_size": 15.4}, "B2GP-PLYP-D3(BJ) against ωB97M-V": {"on_each_member's_sign": {"agree": 4, "disagree": 0}, "on_each_pair's_order": {"agree": 5, "disagree": 1}, "mean_difference": -0.342, "mean_absolute_difference_as_percent_of_the_mean_size": 53.1, "mean_absolute_difference_in_changes_between_members_as_percent_of_their_mean_size": 47.3}, "CCSD(T) against ωB97M-V": {"on_each_member's_sign": {"agree": 3, "disagree": 0}, "on_each_pair's_order": {"agree": 3, "disagree": 0}, "mean_difference": -0.0167, "mean_absolute_difference_as_percent_of_the_mean_size": 13.5, "mean_absolute_difference_in_changes_between_members_as_percent_of_their_mean_size": 11.9}}}, {"quantity": "the threshold at 0 K of dissociative ionisation, in eV", "methods_and_checks": ["A threshold is the least energy that an electron has to bring for the parts at rest, with no barrier or resonance calculated, and a negative one means that the step gives out energy. Single points in PySCF, in a triple-zeta basis with diffuse functions (quadruple zeta for CCSD(T)), on ωB97X-D3(BJ) structures, with a shared spin–orbit shift and, unless the value is vertical, zero-point energy. A member may never have been made. Each ion has the lowest form that any start reached. Other isomers weren't searched for, and may lie lower. The check that follows covers only the members that are marked as within it. On 16 measured thresholds of dissociative ionisation (of halomethanes, three hydrides and three carbonyls), ωB97M-V is off by a mean of 0.25 eV (2.1%), which passes the limit of 3% that was set beforehand, as do its trends."], "members": [{"member": "e⁻ + FeBr2 → FeBr⁺ + Br + 2 e⁻", "ωB97M-V": 11.83, "PBE0-D3(BJ)": 11.88, "r²SCAN-D4": 11.98, "B2GP-PLYP-D3(BJ)": 11.89, "CCSD(T)": 11.96}, {"member": "e⁻ + FeBr2(CO) → FeBr(CO)⁺ + Br + 2 e⁻", "ωB97M-V": 11.03, "PBE0-D3(BJ)": 11.11, "r²SCAN-D4": 11.32, "B2GP-PLYP-D3(BJ)": 11.04, "CCSD(T)": 11.1}, {"member": "e⁻ + FeBr2(CO)2 → FeBr(CO)2⁺ + Br + 2 e⁻", "ωB97M-V": 10.49, "PBE0-D3(BJ)": 10.57, "r²SCAN-D4": 10.77, "B2GP-PLYP-D3(BJ)": 10.5, "CCSD(T)": 10.59}, {"member": "e⁻ + FeBr2(CO)4 → FeBr(CO)4⁺ + Br + 2 e⁻", "note": "The quintet of FeBr(CO)4⁺ lies too close to its singlet to be sure of its spin.", "ωB97M-V": 10.13, "PBE0-D3(BJ)": 10.19, "r²SCAN-D4": 10.27, "B2GP-PLYP-D3(BJ)": 10.21}], "agreement": {"margin": 0.05, "all methods": {"on_each_member's_sign": {"agree": 4, "disagree": 0}, "on_each_pair's_order": {"agree": 6, "disagree": 0}}, "PBE0-D3(BJ) against ωB97M-V": {"on_each_member's_sign": {"agree": 4, "disagree": 0}, "on_each_pair's_order": {"agree": 6, "disagree": 0}, "mean_difference": 0.0675, "mean_absolute_difference_as_percent_of_the_mean_size": 0.6, "mean_absolute_difference_in_changes_between_members_as_percent_of_their_mean_size": 2.0}, "r²SCAN-D4 against ωB97M-V": {"on_each_member's_sign": {"agree": 4, "disagree": 0}, "on_each_pair's_order": {"agree": 6, "disagree": 0}, "mean_difference": 0.215, "mean_absolute_difference_as_percent_of_the_mean_size": 2.0, "mean_absolute_difference_in_changes_between_members_as_percent_of_their_mean_size": 10.3}, "B2GP-PLYP-D3(BJ) against ωB97M-V": {"on_each_member's_sign": {"agree": 4, "disagree": 0}, "on_each_pair's_order": {"agree": 6, "disagree": 0}, "mean_difference": 0.04, "mean_absolute_difference_as_percent_of_the_mean_size": 0.4, "mean_absolute_difference_in_changes_between_members_as_percent_of_their_mean_size": 4.6}, "CCSD(T) against ωB97M-V": {"on_each_member's_sign": {"agree": 3, "disagree": 0}, "on_each_pair's_order": {"agree": 3, "disagree": 0}, "mean_difference": 0.1, "mean_absolute_difference_as_percent_of_the_mean_size": 0.9, "mean_absolute_difference_in_changes_between_members_as_percent_of_their_mean_size": 4.5}}}, {"quantity": "the threshold at 0 K of dissociative attachment, with the electron on what remains, in eV", "methods_and_checks": ["A threshold is the least energy that an electron has to bring for the parts at rest, with no barrier or resonance calculated, and a negative one means that the step gives out energy. Single points in PySCF, in a triple-zeta basis with diffuse functions (quadruple zeta for CCSD(T)), on ωB97X-D3(BJ) structures, with a shared spin–orbit shift and, unless the value is vertical, zero-point energy. A member may never have been made. Each ion has the lowest form that any start reached. Other isomers weren't searched for, and may lie lower. Thresholds of attachment aren't checked against measurements."], "members": [{"member": "e⁻ + FeBr2 → FeBr⁻ + Br", "ωB97M-V": 2.3, "PBE0-D3(BJ)": 2.47, "r²SCAN-D4": 2.42, "B2GP-PLYP-D3(BJ)": 2.47, "CCSD(T)": 2.36}, {"member": "e⁻ + FeBr2(CO) → FeBr(CO)⁻ + Br", "note": "In ωB97M-V, FeBr(CO)⁻ is a mixture of spins (⟨S²⟩ is 2.44, against 2.00 for a pure triplet), and no energy is corrected for that.", "ωB97M-V": 1.57, "PBE0-D3(BJ)": 1.54, "r²SCAN-D4": 1.31, "B2GP-PLYP-D3(BJ)": 1.66, "CCSD(T)": 1.3}, {"member": "e⁻ + FeBr2(CO)2 → FeBr(CO)2⁻ + Br", "note": "CCSD(T) is unsure, since its triples move it by 0.68 eV for this value. In ωB97M-V, FeBr(CO)2⁻ is a mixture of spins (⟨S²⟩ is 2.44, against 2.00 for a pure triplet), and no energy is corrected for that.", "ωB97M-V": 0.92, "PBE0-D3(BJ)": 0.61, "r²SCAN-D4": -0.01, "B2GP-PLYP-D3(BJ)": 0.79, "CCSD(T)": 0.6}, {"member": "e⁻ + FeBr2(CO)4 → FeBr(CO)4⁻ + Br", "note": "ωB97M-V lies 0.42 eV outside the other functionals' range for this value, so the main value is unsure. In smaller compounds of transition metals where it did so, CCSD(T) usually lay towards the others. The double hybrid lies 1.65 eV outside the other functionals' range for this value. Either side may be wrong, as where one determinant describes a species badly.", "ωB97M-V": -0.11, "PBE0-D3(BJ)": -0.53, "r²SCAN-D4": -0.94, "B2GP-PLYP-D3(BJ)": -2.59}], "agreement": {"margin": 0.05, "all methods": {"on_each_member's_sign": {"agree": 3, "disagree": 0, "too_close_to_tell": 1}, "on_each_pair's_order": {"agree": 6, "disagree": 0}}, "PBE0-D3(BJ) against ωB97M-V": {"on_each_member's_sign": {"agree": 4, "disagree": 0}, "on_each_pair's_order": {"agree": 6, "disagree": 0}, "mean_difference": -0.147, "mean_absolute_difference_as_percent_of_the_mean_size": 19.0, "mean_absolute_difference_in_changes_between_members_as_percent_of_their_mean_size": 26.0}, "r²SCAN-D4 against ωB97M-V": {"on_each_member's_sign": {"agree": 3, "disagree": 0, "too_close_to_tell": 1}, "on_each_pair's_order": {"agree": 6, "disagree": 0}, "mean_difference": -0.475, "mean_absolute_difference_as_percent_of_the_mean_size": 43.7, "mean_absolute_difference_in_changes_between_members_as_percent_of_their_mean_size": 47.2}, "B2GP-PLYP-D3(BJ) against ωB97M-V": {"on_each_member's_sign": {"agree": 4, "disagree": 0}, "on_each_pair's_order": {"agree": 6, "disagree": 0}, "mean_difference": -0.587, "mean_absolute_difference_as_percent_of_the_mean_size": 58.6, "mean_absolute_difference_in_changes_between_members_as_percent_of_their_mean_size": 103.7}, "CCSD(T) against ωB97M-V": {"on_each_member's_sign": {"agree": 3, "disagree": 0}, "on_each_pair's_order": {"agree": 3, "disagree": 0}, "mean_difference": -0.177, "mean_absolute_difference_as_percent_of_the_mean_size": 13.6, "mean_absolute_difference_in_changes_between_members_as_percent_of_their_mean_size": 27.5}}}]}